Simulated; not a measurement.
{"formula": "BaCu13", "space_group": "Fm-3c", "property": "electric field gradients and quadrupole couplings", "method": {"name": "r²SCAN", "program": "dft", "known_error": "In our tests on 74 crystals, 83 quadrupole couplings of various elements lay typically 10% from the measured ones, and within 25% four times in five, though small ones can be far off."}, "notes": ["The gradients are for atoms at rest. Vzz is the tensor's principal value of largest size. A coupling is the size of eQVzz/h, for the isotope's tabulated quadrupole moment Q (Stone, IAEA, INDC(NDS)-0833, 2021). A site's number counts its element's sites in the structure's order."], "structure": {"cell": {"a": 11.605}, "sites": [["Ba", "8a", 0.25, 0.25, 0.25], ["Cu", "8b", 0, 0, 0], ["Cu", "96i", 0, 0.1142, 0.1792]], "relaxed_in": "r²SCAN", "starting_structure": "a calculated one from the Materials Project"}, "values": {"sites": {"Ba": {"Vzz_1e21_V_per_m2": 0.0}, "Cu1": {"Vzz_1e21_V_per_m2": 0.0}, "Cu2": {"Vzz_1e21_V_per_m2": 2.07, "asymmetry": 0.68, "Vzz_axis": "along ⟨100⟩", "isotope": "63Cu", "quadrupole_coupling_size_MHz": 11.0, "highest_NQR_line_MHz": 5.91}}}, "ground_state": {"method": "r²SCAN", "program": "dft", "energy_above_hull_meV_per_atom": 0, "magnetic_order": "none"}, "notes_on_the_results": {"notes": ["By Löwdin's projections, Cu2's d orbitals hold 9.80 electrons, and dxy + dx²−y² − (dxz + dyz)/2 − dz² is −0.01, with z along the axis of Vzz. These counts move charge from anions to cations, so they compare only between sites with like neighbours, and to about 0.03 electron. A positive imbalance makes Vzz more positive, but uneven p orbitals, which aren't counted, often outweigh it."]}, "run_times": {"this_property": ["r²SCAN single point with electric field gradients (28 atoms, 7×7×7 k-mesh): 22 s on 16 vCPUs (AMD EPYC).", "r²SCAN single point with electric field gradients (28 atoms, 5×5×5 k-mesh): 43 s on 4 vCPUs (AMD EPYC).", "r²SCAN single point (28 atoms, 6×6×6 k-mesh): 86 s on 4 vCPUs (AMD EPYC).", "Together these used 14 vCPU-minutes."]}}